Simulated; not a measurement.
{"formula": "LaCu13", "space_group": "Fm-3c", "property": "surface energy and work function", "of": {"face": "(1 0 0)", "terminations": ["La, with 2 Cu at 0.81 Å beneath it as cut", "2 Cu, with 2 Cu at 0.73 Å and 5 Cu at 2.06 Å beneath it as cut"]}, "method": {"name": "r²SCAN on a slab", "program": "dft", "known_error": "In our r²SCAN tests, work functions were 0.2 eV too low on average and up to 0.7 (37 faces of 16 crystals), and five elements' mean surface energies within 21% of measurement; compounds' are untested."}, "notes": ["The surface stress is rough: in our test on one face of a metal, it went from 0.8 to 1.9 N/m with the mesh and the thickness.", "The slab's two sides differ, so its energy and stress are their means, and any pair of numbers is in the order of the terminations.", "The slab is bare and stoichiometric. A learned potential (PET-OMat) chose its cut and starting positions, from which r²SCAN relaxed it, with its middle held. A reconstruction may have been missed, and no other thickness was tried."], "values": {"mean_surface_energy_J_per_m2": 1.53, "work_function_eV": [2.71, 4.31], "mean_tensile_surface_stress_averaged_over_directions_N_per_m": 0.9, "outer_atoms_move_out_from_slab_middle_A": [{"La": -0.38}, {"Cu": -0.08}]}, "structure": {"cell": {"a": 11.477}, "sites": [["La", "8a", 0.25, 0.25, 0.25], ["Cu", "8b", 0, 0, 0], ["Cu", "96i", 0, 0.1162, 0.1797]], "relaxed_in": "r²SCAN", "starting_structure": "a calculated one from the Materials Project", "slab": {"atoms": 56, "thickness_A": 11.5, "surface_cell": {"a": 8.12, "b": 8.12, "gamma": 90.0}}}, "ground_state": {"method": "r²SCAN", "program": "dft", "energy_above_hull_meV_per_atom": 0, "magnetic_order": "none"}, "notes_on_the_results": {"notes": ["The cut breaks 36.4 La–Cu (3.35 Å) and 24.3 Cu–Cu (2.45 to 2.48 Å) bonds per nm², for the two new faces together.", "Another cut of this face gives 1.53 J/m²."]}, "run_times": {"this_property": ["The learned potential PET-OMat, first guess at the structure, which DFT may not use (28 atoms): 8 s on 4 vCPUs (Intel Xeon).", "The learned potential PET-OMat, screening and relaxations of candidate slabs, 3 runs (at most 112 atoms): from 84 s (1 face) to 3.2 min (6 faces) on 16 vCPUs, summing to 7.4 min.", "r²SCAN relaxation in a fixed cell, 7 runs (cell with vacuum): from 27 s (56 atoms, 25 k-points, 4 steps) to 8.8 min (112 atoms, 15 k-points, 5 steps) on 16 vCPUs, summing to 22 min.", "r²SCAN single point, 11 runs: from 44 s (56 atoms, 49 k-points, cell with vacuum) to 6.7 min (56 atoms, 280 k-points) on 16 vCPUs, summing to 29 min.", "Together these used 16 vCPU-hours.", "These runs were for 7 cuts of its faces together."]}}